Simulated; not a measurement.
{"formula": "K2ZrGe2O7", "space_group": "C2/c", "property": "band gap", "method": {"name": "HSE06, without phonons or spin–orbit coupling, but for the values that name the coupling", "program": "dft"}, "notes": ["HSE06's band edges were sought on its k-mesh, at points where the ground state's bands lie at or near their edges, and where its own levels pointed to a narrower gap. So a place that symmetry doesn't fix is usually taken from those bands, and is only rough.", "Coordinates of k are in the reciprocal axes of the conventional cell."], "values": {"band_gap_eV": 5.94, "gap_type": "indirect, but nearly direct", "valence_top_at": "near k = (0, 0.13, 0)", "conduction_bottom_at": "Γ", "least_direct_gap_eV": 5.97, "least_direct_gap_at": "Γ", "band_gap_with_spin_orbit_eV": 5.94}, "structure": {"cell": {"a": 9.992, "b": 5.56, "c": 12.964, "beta": 105.21}, "sites": [["K", "8f", 0.1502, 0.2088, 0.6795], ["Zr", "4c", 0.25, 0.25, 0], ["Ge", "8f", 0.0363, 0.2811, 0.3781], ["O", "4e", 0, 0.1391, 0.25], ["O", "8f", 0.1221, 0.4488, 0.8716], ["O", "8f", 0.1268, 0.3404, 0.1022], ["O", "8f", 0.1319, 0.0599, 0.4587]], "relaxed_in": "r²SCAN", "starting_structure": "a measured one from the Crystallography Open Database"}, "ground_state": {"method": "r²SCAN", "program": "dft", "energy_above_hull_meV_per_atom": 0, "band_gap_eV": 4.82, "magnetic_order": "none"}, "notes_on_the_results": {"notes": ["At their nearest, the two edges' k-points lie 0.15 Å⁻¹ apart.", "Spin–orbit coupling doesn't change the gap in r²SCAN on this structure, and so is taken not to change HSE06's."], "on_the_method": {"known_error": "In our tests on crystals other than halides to which it gave 4 to 6 eV, HSE06 missed 14 measured band gaps by 0.4 eV on average, nearly always too narrow, and 28 edges of absorption by as much, either way."}}, "run_times": {"this_property": ["HSE06 single point with band energies (24 atoms, 15 k-points, bands at 6 k-points): 22 s on 16 vCPUs (AMD EPYC).", "r²SCAN+SOC single point with band energies (24 atoms, 32 k-points, with a search for the band edges over many further k-points): 36 s on 16 vCPUs (AMD EPYC).", "Together these used 15 vCPU-minutes.", "Of these, the runs added for a study of the band edges with spin–orbit coupling (methods run: r²SCAN+SOC) used 9.6 vCPU-minutes.", "A calculation may also rest on runs that weren't added for it."]}}